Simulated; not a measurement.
{"formula": "Ba2GaSnSe5", "space_group": "Cmc2_1", "property": "electric field gradients and quadrupole couplings", "method": {"name": "r²SCAN+rVV10", "program": "dft", "known_error": "In our tests on 74 crystals, 83 quadrupole couplings of various elements lay typically 10% from the measured ones, and within 25% four times in five, though small ones can be far off."}, "notes": ["The gradients are for atoms at rest. Vzz is the tensor's principal value of largest size. A coupling is the size of eQVzz/h, for the isotope's tabulated quadrupole moment Q (Stone, IAEA, INDC(NDS)-0833, 2021). A site's number counts its element's sites in the structure's order.", "Spin–orbit coupling is left out, which can move the gradients at and beside Sn. In our tests it moved some heavy elements' by next to nothing, and Bi's in Bi₂Se₃ by over half."], "caution": "Some of these results are doubtful; see the notes after them.", "values": {"sites": {"Ba1": {"Vzz_1e21_V_per_m2": -7.01, "asymmetry": 0.76, "isotope": "137Ba", "quadrupole_coupling_size_MHz": 40.0, "highest_NQR_line_MHz": 21.9}, "Ba2": {"Vzz_1e21_V_per_m2": -5.27, "asymmetry": 0.64, "isotope": "137Ba", "quadrupole_coupling_size_MHz": 30.1, "highest_NQR_line_MHz": 16.0}, "Ga": {"Vzz_1e21_V_per_m2": -4.23, "asymmetry": 0.44, "Vzz_axis": "towards a neighbouring Se", "isotope": "69Ga", "quadrupole_coupling_size_MHz": 17.5, "highest_NQR_line_MHz": 9.04}, "Sn": {"Vzz_1e21_V_per_m2": -5.78, "asymmetry": 0.34}, "Se1": {"Vzz_1e21_V_per_m2": 23.6, "asymmetry": 0.48}, "Se2": {"Vzz_1e21_V_per_m2": 21.7, "asymmetry": 0.91}, "Se3": {"Vzz_1e21_V_per_m2": -12.5, "asymmetry": 0.2}, "Se4": {"Vzz_1e21_V_per_m2": 25.3, "asymmetry": 0.15}, "Se5": {"Vzz_1e21_V_per_m2": 24.0, "asymmetry": 0.07}}}, "structure": {"cell": {"a": 4.261, "b": 19.027, "c": 12.768}, "sites": [["Ba", "4a", 0, 0.1145, 0], ["Ba", "4a", 0, 0.1244, 0.3754], ["Ga", "4a", 0, 0.4352, 0.2457], ["Sn", "4a", 0, 0.2153, 0.6609], ["Se", "4a", 0, 0.0483, 0.6437], ["Se", "4a", 0, 0.2862, 0.0185], ["Se", "4a", 0, 0.312, 0.3093], ["Se", "4a", 0, 0.3531, 0.6855], ["Se", "4a", 0, 0.4984, 0.4056]], "relaxed_in": "r²SCAN+rVV10", "starting_structure": "a calculated one from the Alexandria database"}, "ground_state": {"method": "r²SCAN+rVV10", "program": "dft", "energy_above_hull_meV_per_atom": 49, "magnetic_order": "none"}, "notes_on_the_results": {"notes": ["By Löwdin's projections, Ga's p orbital along the axis of Vzz holds 0.59 electrons, and the two across it 0.56 each on average. These counts move charge from anions to cations, so they compare only between sites with like neighbours, and to about 0.03 electron. In our tests an imbalance of under 0.2 electron followed the gradient poorly.", "At Ba1, Ba2, Sn, Se1, Se2, Se3, Se4 and Se5, a coarser mesh of k-points may change the gradient by up to a quarter, or by 0.04 × 10²¹ V/m² where it is small.", "Where the asymmetry is near 1, Vzz's sign and axis say little."]}, "run_times": {"this_property": ["r²SCAN+rVV10 single point with electric field gradients, 2 runs (18 atoms): 52 s (180 k-points) and 69 s (432 k-points) on 16 vCPUs (AMD EPYC).", "r²SCAN+rVV10 single point (18 atoms, 180 k-points): 69 s on 16 vCPUs (AMD EPYC).", "Together these used 51 vCPU-minutes."]}}